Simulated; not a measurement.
{"formula": "Li2ReCl6", "space_group": "Pnnm", "property": "refractive index and optical absorption", "method": {"name": "r²SCAN by independent particles, moved to HSE06's gap, without excitons, local fields, phonons or spin–orbit coupling", "program": "dft", "known_error": "We have no test on magnets, and in our tests on 54 other crystals with direct gaps over 1.2 eV, it missed the refractive index measured below the gap by 3% on average."}, "notes": ["In a magnet one shift for all transitions is crude, and those within an ion's own shell, which colour many such crystals, are missing. If p, d or f levels of Re form a band edge, spin–orbit coupling mixes them, which can brighten a weak or forbidden transition, though not one that parity forbids.", "Spin–orbit coupling, which is left out, may change the gap and this spectrum.", "The onsets share the error of HSE06's gap. In our one test on a magnet of a 4d or 5d metal HSE06's gap was about 2 eV wider than the measured one, and in 44 magnetic insulators of 3d metals it missed by 0.7 eV on average.", "The remaining notes are on the crystal's structure and ground state.", "With spin–orbit coupling a gap in r²SCAN is usually too narrow, so it needn't be nearer the real one than the gap without.", "The magnetic orders were compared without spin–orbit coupling, which is strong on Re, and can change which is lowest.", "r²SCAN can choose the wrong magnetic order, or give one to a crystal that really has none."], "caution": "Some of these results are doubtful; see the notes after them.", "values": {"refractive_index_at_long_wavelengths": 1.91, "electronic_permittivity": 3.64, "refractive_index_at_589_nm": 1.97, "refractive_index_at_589_nm_by_polarisation": {"along a": 1.96, "along b": 1.99, "along c": 1.96}, "birefringence_at_long_wavelengths": 0.031, "birefringence_at_589_nm": 0.033, "abbe_number": 18, "onset_of_direct_absorption_at_1_per_μm_eV": 3.12, "onset_above_band_gap_eV": 0.1, "onset_of_direct_absorption_at_10_per_μm_eV": 3.37, "direct_absorption_at_589_nm_per_μm": 0, "efficiency_of_an_ideal_solar_cell_0.5_μm_thick_by_direct_absorption_percent": 2.5}, "structure": {"cell": {"a": 5.923, "b": 6.261, "c": 10.597}, "sites": [["Li", "4e", 0, 0, 0.1772], ["Re", "2c", 0, 0.5, 0], ["Cl", "4g", 0.2278, 0.1906, 0], ["Cl", "8h", 0.2263, 0.6625, 0.1578]], "relaxed_in": "r²SCAN", "starting_structure": "a calculated one from the Alexandria database"}, "ground_state": {"method": "r²SCAN", "program": "dft", "energy_above_hull_meV_per_atom": 0, "magnetic_order": "antiferromagnetic"}, "notes_on_the_results": {"notes": ["Every transition is moved up by 1.09 eV, which makes the least direct gap 3.05 eV, as in HSE06. The band gap in HSE06 is 3.02 eV, and without phonons nothing is absorbed between the two.", "The transition across r²SCAN's least direct gap is forbidden or nearly so: its Kane energy 2|p|²/m is under 0.01 eV. The first transition at that point whose mean Kane energy is 1 eV or more lies 1.82 eV higher.", "The polarisations' onsets lie close together: their spread, from where one reaches 1 per μm to where all do, is 0.05 eV.", "Up to 10 eV, the mean ε₂, smoothed by 0.1 eV, has 5 peaks, of which the lowest in energy and the most prominent are 0.85 at 3.4 eV, 4.1 at 4.9 eV, 3.1 at 6.7 eV and 3.8 at 8.5 eV.", "Sunlight (AM1.5G) offers 1.8 mA/cm² above the band gap of 3.02 eV, of which a film 500 nm thick on a mirror, with no reflection at its front, absorbs 1.0. With only the radiative loss of a perfect absorber with that gap, a film's efficiency would be 2.5%.", "The order of its spins splits polarisations that the given structure makes alike, so the spread of the onsets is unsure, and the birefringence may owe something to that order.", "The remaining notes are on the crystal's structure and ground state.", "Without a U, the gap in r²SCAN of a compound with moments on an open d shell can be several times too narrow."]}, "run_times": {"this_property": ["HSE06 single point with band energies (36 atoms, 8 k-points, bands at 6 k-points, spin-polarised): 99 s on 32 vCPUs (Intel Xeon).", "r²SCAN single point with independent-particle optics (36 atoms, 60 k-points, 30-point k-mesh for the optics, 293 bands, k·p interpolation between the k-points, spin-polarised): 6.5 min on 16 vCPUs (Intel Xeon).", "r²SCAN single point with independent-particle optics (36 atoms, 60 k-points, 1 k-point for the optics, 79 empty bands, spin-polarised): 47 s on 16 vCPUs (Intel Xeon).", "Together these used 2.8 vCPU-hours."]}}